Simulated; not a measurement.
{"formula": "Ba3Sb2O6", "space_group": "P-1", "property": "elastic stiffness", "method": {"name": "r²SCAN, from the stresses under strains of about 1% with the atoms relaxed, at 0 K", "program": "dft", "known_error": "In our tests of r²SCAN on semiconductors and insulators without moments, the bulk modulus was typically 6% from the measured one (167 crystals), and the shear modulus 4%, mostly too high (57)."}, "notes": ["The constants are the independent ones, in Voigt's notation, with x along a and y in the plane of a and b.", "The first three moduli are a polycrystal's, as Hill's means of Reuss's and Voigt's bounds, and they give the sound speeds and the Debye temperature. The hydrostatic bulk modulus is a single crystal's, in the limit of zero pressure. The minimum conductivity is Cahill's estimate of what vibrations alone would carry in the same solid fully disordered, at high temperature, and isn't the crystal's.", "An elastically stable crystal can still have unstable vibrations.", "The values leave out spin–orbit coupling.", "The remaining notes are on the crystal's structure and ground state.", "The gap in r²SCAN is typically 20 to 30% too narrow, by our tests."], "structure": {"cell": {"a": 6.166, "b": 9.799, "c": 12.159, "alpha": 105.02, "beta": 90.39, "gamma": 107.98}, "sites": [["Ba", "1a", 0, 0, 0], ["Ba", "2i", 0.1498, 0.2753, 0.7886], ["Ba", "2i", 0.2201, 0.3971, 0.2041], ["Ba", "2i", 0.3893, 0.7895, 0.4392], ["Ba", "2i", 0.4866, 0.966, 0.7996], ["Sb", "2i", 0.0453, 0.0986, 0.3777], ["Sb", "2i", 0.2387, 0.4956, 0.583], ["Sb", "2i", 0.3167, 0.6644, 0.9936], ["O", "2i", 0.0102, 0.5654, 0.3223], ["O", "2i", 0.0276, 0.1108, 0.22], ["O", "2i", 0.0664, 0.7487, 0.012], ["O", "2i", 0.2056, 0.9514, 0.3455], ["O", "2i", 0.2663, 0.0384, 0.6386], ["O", "2i", 0.3776, 0.7082, 0.6556], ["O", "2i", 0.3907, 0.68, 0.1516], ["O", "2i", 0.4353, 0.4184, 0.6584], ["O", "2i", 0.4365, 0.1616, 0.0205]], "relaxed_in": "r²SCAN", "starting_structure": "a measured one from the Crystallography Open Database"}, "values": {"bulk_modulus_GPa": 44.6, "shear_modulus_GPa": 20.4, "young_modulus_GPa": 53.1, "poisson_ratio": 0.3, "elastically_stable": true, "elastic_constants_GPa": {"C11": 75.7, "C12": 24.6, "C13": 36.7, "C22": 76.2, "C23": 40.6, "C33": 54.9, "C44": 29.3, "C55": 22.4, "C66": 25.2, "C14": -7.8, "C15": -1.4, "C16": 4.8, "C24": -6.1, "C25": -1.8, "C26": 3.0, "C34": -5.4, "C35": -0.9, "C36": 1.0, "C45": -0.1, "C46": 0.5, "C56": -3.9}, "density_g_per_cm3": 5.57, "hydrostatic_bulk_modulus_GPa": 43.6, "bulk_modulus_bounds_GPa": [43.6, 45.6], "shear_modulus_bounds_GPa": [18.4, 22.4], "universal_anisotropy_index": 1.1, "bulk_over_shear_modulus": 2.19, "young_moduli_along_x_y_z_GPa": [49.6, 45.6, 24.9], "linear_compressibilities_along_x_y_z_per_TPa": [7.43, 6.42, 9.06], "longitudinal_sound_speed_km_per_s": 3.59, "transverse_sound_speed_km_per_s": 1.91, "mean_sound_speed_km_per_s": 2.14, "debye_temperature_K": 233, "minimum_lattice_thermal_conductivity_W_per_m_K": 0.55}, "ground_state": {"method": "r²SCAN", "program": "dft", "energy_above_hull_meV_per_atom": 0, "magnetic_order": "none"}, "run_times": {"this_property": ["r²SCAN relaxation in a fixed cell for the elastic constants, 5 runs (33 atoms, 36 k-points): from 5 s (5 steps) to 5 s (7 steps) on one H100 GPU, summing to 25 s.", "r²SCAN relaxation in a fixed cell for the elastic constants, 8 runs (33 atoms, 36 k-points): from 29 s (1 step) to 73 s (6 steps) on 16 vCPUs, summing to 5.8 min.", "Together these used 93 vCPU-minutes and 25 s of an H100."]}}